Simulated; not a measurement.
{"formula": "WB2", "space_group": "P6_3/mmc", "property": "plasma frequency and Fermi velocity", "method": {"name": "r²SCAN", "program": "The DFT code and BoltzTraP2 26.3.1", "known_error": "In our tests on 28 metals, its plasma frequencies missed the measured ones by 13% in the median and were mostly too high, most of all in the magnets Fe and FeSn, at 1.7 and 2.6 times the measured."}, "notes": ["The remaining notes are on the crystal's structure and ground state.", "A real form can lie above another if it is made at high pressure or temperature. DFT can also misrank two forms, as r²SCAN puts rutile above anatase, and hcp Co above bcc."], "caution": "Some of these results are doubtful; see the notes after them.", "values": {"plasma_frequency_eV": null, "rms_fermi_velocity_1e5_m_per_s": null, "resistivity_times_mean_free_path_1e-16_ohm_m2": null}, "structure": {"cell": {"a": 3.012, "c": 13.95}, "sites": [["W", "4f", "1/3", "2/3", 0.6355], ["B", "2b", 0, 0, 0.25], ["B", "2c", "1/3", "2/3", 0.25], ["B", "4f", "1/3", "2/3", 0.0233]], "relaxed_in": "r²SCAN", "starting_structure": "a measured one from the Crystallography Open Database"}, "ground_state": {"method": "r²SCAN", "program": "dft", "energy_above_hull_meV_per_atom": 34, "magnetic_order": "none"}, "notes_on_the_results": {"notes": ["BoltzTraP2 interpolated the bands from 2317 irreducible k-points. The sums over the Fermi surface are at 300 K, without spin–orbit coupling. The plasma frequency is Drude's, unscreened. All electrons are taken to have one mean free path λ, which isn't calculated. Correlations that make electrons heavier are left out. The figures below failed a check, so they are only a guide, and aren't given as values.", "The plasma frequency is 5.15 eV in the ab plane and 6.15 along c, with a root mean square of 5.51. The root-mean-square velocity is 6.71 × 10⁵ m/s.", "The resistivity times λ is 12.3 × 10⁻¹⁶ Ω m² in the ab plane and 10.4 along c, with a harmonic mean of 11.6.", "These figures aren't settled: between the two densest k-meshes that were used, the lowest, the middle and the highest plasma frequency differ by 0.01, 0.01 and 1.02 eV, and their root mean square by 7%.", "A check of the slopes at some points suggests that the interpolation makes the plasma frequency about 4% too low.", "The remaining notes are on the crystal's structure and ground state.", "The crystal lies 34 meV per atom above another structure of this formula, one from our own calculations in space group P6_3/mmc too but with its atoms arranged differently."]}, "run_times": {"this_property": ["r²SCAN single point with band energies (12 atoms, 507 k-points, bands at 81 k-points): 7 s on 4 vCPUs (AMD EPYC).", "r²SCAN single point with band energies, 9 runs (12 atoms, 507 k-points): from 3 s (bands at 156 k-points) to 27 s (bands at 1,159 k-points) on 16 vCPUs, summing to 85 s.", "BoltzTraP2, band interpolation and Boltzmann transport, 5 runs (12 atoms, 6 bands): from 10 s (156 irreducible k-points) to 55 s (2,317 irreducible k-points) on 4 vCPUs (AMD EPYC), summing to 1.8 min.", "Together these used 30 vCPU-minutes."]}}